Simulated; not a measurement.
{"formula": "BaPt3", "space_group": "R-3m", "property": "Bader charges", "method": {"name": "r²SCAN, with Bader's analysis of the density", "program": "our DFT code", "known_error": "In our tests on over 100 crystals, our DFT code's and VASP's mean charges of an element differed by 0.01 e in the median, and by about 0.3 e at most, in perchlorates, where our DFT code's match a calculation with all the electrons."}, "notes": ["Sites are numbered by element in the order of the structure's list, and are given only where an element's atoms differ by 0.05 e or more.", "A Bader charge is not an oxidation state: in a salt it's usually smaller, and in an alloy it also counts how the atoms share the space.", "Our own script averages the atoms' charges, and gives any maximum of the density on a bond between two like atoms of a non-metal or metalloid to those atoms.", "Electrons between the atoms, as in an electride, count as an atom's unless the density has a maximum there.", "The values leave out spin–orbit coupling."], "values": {"mean_charges_e": {"Ba": 1.4, "Pt": -0.47}, "charges_of_unlike_sites_e": {"Pt1": -0.42, "Pt2": -0.49}, "mean_basin_volumes_Å3": {"Ba": 28.0, "Pt": 23.5}}, "structure": {"cell": {"a": 4.576, "c": 16.3}, "sites": [["Ba", "3a", 0, 0, 0], ["Pt", "3b", 0, 0, 0.5], ["Pt", "6c", 0, 0, 0.182]], "relaxed_in": "r²SCAN", "starting_structure": "a calculated one from the Alexandria database"}, "ground_state": {"method": "r²SCAN", "program": "our DFT code", "energy_above_hull_meV_per_atom": 0, "magnetic_order": "none"}, "run_times": {"this_property": ["Our DFT code, r²SCAN single point with Bader charges (4 atoms, 2,560 k-points): 19 s on 4 vCPUs (AMD EPYC)."]}}